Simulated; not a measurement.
{"material": "amorphous Zn₄₀In₂₈Hf₁₈Ge₁₄ oxide", "family": "amorphous oxide semiconductors", "design": {"base": "Zn", "second": "Ge", "second_percent": 14, "third": "Hf", "third_percent": 18, "fourth": "In", "fourth_percent": 28}, "nominal_atomic_percent": {"Ge": 5.69, "Hf": 7.32, "In": 11.38, "O": 59.35, "Zn": 16.26}, "method": "One cell of this glass, which learned potentials quenched from the melt and DFT then relaxed. One cell's values scatter about the glass's. Springs kept the hot anions from pairing. So fast a quench leaves more disorder than a real glass has, and the composition may really crystallise or unmix. VASP then calculated the cells in r²SCAN+rVV10 at one k-point, without spin. A learned potential proposes how the ions follow a strain or a field, and directions in which it slides are pinned. That can leave one cell's modulus a fifth too high. The moduli are Voigt's averages, an upper bound. Neighbours are counted within 1.32 times the cation's usual distance to its three nearest anions, and their means are over the cations. The mean bond length averages each kind of bond's median. The formation energy is from the elements' crystals and molecules, with no correction. The electrons' responses are plain r²SCAN's. The spectrum is of independent electrons on a finer mesh, with the empty bands raised by HSE06's shift. Tauc's line is fitted where α is 30,000 to 200,000 per cm, and no gap is given where it ends well below the cells' lowest transitions. The index is at 633 nm, from ε∞ in a finite field, with that spectrum's dispersion.", "check_against_measurements": {"summary": "Against measurements on dense films and bulk glasses of oxides and oxynitrides, this method's mean error, and its root-mean-square error in a change, were: density 1% low and 5% (45 cases); Young's modulus 18% low and 21% (29 cases); index 1% high and 3% (34 cases); dielectric constant κ 3% low and 37% (76 cases); Tauc gap 13% low and 23% (31 cases, and 1 with no value). Over amorphous materials of all sorts, they were 1% high and 2% for 50 bond lengths, and 1% high and 13% for 53 coordination numbers. No formation energy or thermal conductivity was compared.", "properties": {"density": {"bar": "met", "least_change_taken_as_resolved": "12%"}, "Young's modulus": {"bar": "missed, with an error in a change of 21% (23% among films), against a bar of 11% and 64% for predicting no change", "least_change_taken_as_resolved": "26%"}, "refractive index": {"bar": "missed, with an error in a change of 4.1% among films, against a bar of 3.5% and 19% for predicting no change", "least_change_taken_as_resolved": "7%"}, "dielectric constant κ": {"bar": "missed, with an error in a change of 37% (45% among films), against a bar of 15% and 90% for predicting no change", "least_change_taken_as_resolved": "57%"}, "mean bond length": {"bar": "missed, with an error in a change of 2.7% among films, against a bar of 2% and 22% for predicting no change", "least_change_taken_as_resolved": "4%"}, "mean coordination number": {"bar": "missed, with an error in a change of 13% (15% among films), against a bar of 10% and 69% for predicting no change", "least_change_taken_as_resolved": "17%"}}}, "atoms_in_the_cell": {"Ge": 6, "Hf": 7, "In": 10, "O": 57, "Zn": 16}, "density_g_per_cm3": 6.506, "youngs_modulus_gpa": 104.641, "mean_coordination": 4.897, "mean_bond_length_angstrom": 2.026, "formation_energy_ev_per_atom": -2.118, "static_dielectric_constant": 14.33, "refractive_index": 2.001, "bulk_modulus_gpa": 97.507, "shear_modulus_gpa": 39.603, "electronic_dielectric_constant": 3.85, "hse06_gap_between_levels_at_gamma_ev": 2.912, "failures": [], "structure_from_the_learned_potential": {"cubic_cell_side_angstrom": 10.716, "positions_angstrom": {"Ge": [[1.741, 2.566, 6.263], [0.486, 4.448, 9.843], [9.558, 3.937, 7.064], [5.517, 7.047, 3.631], [8.341, 9.764, 4.405], [3.6, 5.101, 9.77]], "Hf": [[8.605, 0.222, 7.647], [4.707, 1.812, 4.596], [3.4, 7.733, 1.17], [10.422, 4.481, 3.92], [5.974, 10.02, 1.78], [6.753, 9.007, 9.351], [0.571, 8.266, 3.543]], "In": [[4.449, 7.14, 6.929], [9.168, 6.975, 8.86], [3.62, 9.584, 4.259], [6.574, 1.863, 10.187], [3.125, 4.797, 3.964], [2.013, 10.09, 6.74], [1.326, 6.842, 6.379], [3.731, 9.665, 9.227], [8.155, 6.49, 5.956], [2.52, 1.862, 9.707]], "O": [[3.646, 3.54, 10.526], [10.258, 8.153, 10.156], [10.093, 9.773, 4.385], [10.682, 10.691, 0.836], [8.91, 4.57, 5.458], [8.501, 5.048, 8.028], [0.696, 2.888, 10.638], [6.402, 6.39, 6.945], [7.112, 2.497, 3.746], [6.089, 3.29, 8.872], [2.372, 9.063, 0.059], [10.304, 2.28, 3.174], [0.877, 1.017, 5.999], [5.212, 8.801, 8.074], [0.271, 6.412, 4.392], [6.657, 5.787, 4.094], [5.245, 0.199, 3.589], [4.336, 6.331, 0.08], [2.583, 1.507, 1.192], [6.649, 4.607, 1.136], [5.697, 2.401, 6.148], [4.185, 9.033, 2.371], [1.433, 4.31, 2.861], [8.352, 8.953, 8.028], [0.219, 3.963, 8.213], [4.299, 5.384, 8.238], [2.587, 8.172, 7.64], [1.606, 7.365, 2.011], [4.554, 3.374, 3.162], [4.412, 0.998, 9.289], [8.802, 2.335, 7.038], [1.851, 5.558, 9.904], [4.95, 8.056, 4.947], [5.112, 9.035, 0.072], [2.703, 2.68, 7.716], [0.433, 3.698, 5.825], [1.922, 10.712, 8.738], [4.091, 6.344, 2.85], [1.791, 8.592, 5.198], [7.927, 0.152, 5.677], [5.67, 1.202, 1.17], [7.969, 8.062, 4.577], [7.505, 9.844, 0.366], [7.883, 10.422, 2.837], [7.047, 0.396, 8.764], [7.295, 7.114, 9.847], [3.619, 0.32, 5.735], [9.688, 7.96, 2.231], [9.93, 5.384, 10.618], [10.084, 6.945, 6.973], [10.058, 0.499, 8.897], [8.417, 2.331, 0.621], [2.862, 2.816, 4.932], [9.103, 5.095, 2.603], [6.467, 7.714, 2.23], [3.029, 5.868, 5.745], [1.696, 10.119, 3.23]], "Zn": [[6.276, 6.362, 0.559], [8.394, 1.708, 2.542], [8.212, 6.846, 2.871], [9.922, 1.454, 10.536], [1.847, 10.453, 1.365], [1.182, 2.631, 1.923], [0.1, 6.956, 0.844], [4.786, 2.264, 7.819], [7.57, 2.302, 5.561], [6.455, 4.146, 3.0], [4.27, 2.537, 1.426], [8.513, 4.31, 0.876], [6.443, 4.947, 8.15], [9.213, 9.44, 1.05], [0.497, 9.739, 9.704], [0.399, 0.726, 4.079]]}}, "structure_relaxed_by_dft": {"cubic_cell_side_angstrom": 10.694, "positions_angstrom": {"Ge": [[1.75, 2.542, 6.238], [0.502, 4.471, 9.828], [9.569, 3.952, 7.057], [5.504, 7.047, 3.621], [8.31, 9.755, 4.395], [3.599, 5.091, 9.745]], "Hf": [[8.602, 0.224, 7.613], [4.738, 1.819, 4.59], [3.417, 7.701, 1.167], [10.388, 4.456, 3.904], [5.959, 10.004, 1.785], [6.746, 9.0, 9.317], [0.565, 8.251, 3.546]], "In": [[4.436, 7.109, 6.913], [9.148, 6.943, 8.841], [3.607, 9.576, 4.268], [6.547, 1.843, 10.164], [3.115, 4.782, 3.934], [1.992, 10.06, 6.729], [1.317, 6.795, 6.375], [3.722, 9.63, 9.208], [8.116, 6.489, 5.916], [2.51, 1.846, 9.691]], "O": [[3.602, 3.535, 10.521], [10.23, 8.135, 10.139], [10.065, 9.752, 4.404], [10.662, 10.673, 0.837], [8.883, 4.559, 5.452], [8.49, 4.992, 8.073], [0.675, 2.881, 10.579], [6.399, 6.378, 6.954], [7.073, 2.474, 3.755], [6.019, 3.3, 8.901], [2.359, 9.026, 0.063], [10.262, 2.288, 3.166], [0.861, 1.003, 5.986], [5.2, 8.766, 8.052], [0.262, 6.392, 4.383], [6.638, 5.781, 4.102], [5.252, 0.179, 3.602], [4.361, 6.321, 0.057], [2.562, 1.503, 1.188], [6.63, 4.576, 1.126], [5.702, 2.445, 6.148], [4.181, 9.008, 2.383], [1.418, 4.306, 2.832], [8.338, 8.931, 7.983], [0.3, 4.113, 8.152], [4.253, 5.356, 8.189], [2.566, 8.132, 7.649], [1.627, 7.37, 2.029], [4.56, 3.371, 3.159], [4.405, 0.987, 9.276], [8.831, 2.33, 7.052], [1.86, 5.588, 9.965], [4.923, 8.038, 4.949], [5.103, 9.011, 0.073], [2.686, 2.674, 7.71], [0.438, 3.675, 5.791], [1.927, 10.687, 8.719], [4.09, 6.326, 2.822], [1.787, 8.558, 5.202], [7.9, 0.184, 5.656], [5.645, 1.202, 1.179], [7.918, 8.056, 4.552], [7.484, 9.852, 0.353], [7.868, 10.396, 2.81], [7.038, 0.401, 8.727], [7.302, 7.118, 9.836], [3.624, 0.333, 5.757], [9.677, 7.949, 2.23], [9.912, 5.387, 10.611], [10.043, 6.901, 6.95], [10.065, 0.473, 8.86], [8.39, 2.317, 0.607], [2.874, 2.794, 4.905], [9.053, 5.075, 2.602], [6.455, 7.711, 2.215], [3.023, 5.845, 5.715], [1.688, 10.103, 3.243]], "Zn": [[6.284, 6.333, 0.541], [8.348, 1.693, 2.528], [8.197, 6.838, 2.838], [9.884, 1.435, 10.495], [1.852, 10.415, 1.375], [1.149, 2.628, 1.891], [0.133, 6.949, 0.847], [4.759, 2.26, 7.798], [7.584, 2.343, 5.571], [6.467, 4.144, 3.001], [4.253, 2.549, 1.426], [8.499, 4.291, 0.855], [6.435, 4.908, 8.123], [9.198, 9.407, 1.016], [0.526, 9.699, 9.695], [0.384, 0.734, 4.065]]}}, "run_times": ["melt and quench on the learned potential PET-MAD-S 1.6 (with VASP's single points, to correct its pressure), 6 runs (96 to 103 atoms): 2,587 to 4,317 s each on 16 vCPUs (AMD EPYC).", "r²SCAN+rVV10 relaxation in VASP, 6 runs (96 to 103 atoms): 2,236 to 7,060 s each on 16 vCPUs (AMD EPYC, Intel Xeon).", "r²SCAN response to a field in VASP, 4 runs (96 to 103 atoms): 1,160 to 2,224 s each on 16 vCPUs (AMD EPYC, Intel Xeon).", "r²SCAN+rVV10 force constants in VASP, 4 runs (96 to 103 atoms): 1,533 to 3,074 s each on 16 vCPUs (AMD EPYC, Intel Xeon).", "r²SCAN+rVV10 elastic constants in VASP, 6 runs (96 to 103 atoms): 2,515 to 10,385 s each on 16 vCPUs (AMD EPYC).", "HSE06 levels in VASP, 4 runs (96 to 103 atoms): 276 to 534 s each on 16 vCPUs (AMD EPYC, Intel Xeon).", "r²SCAN optical spectrum in VASP, 4 runs (96 to 103 atoms): 1,108 to 2,707 s each on 16 vCPUs (AMD EPYC)."]}